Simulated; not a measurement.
{"formula": "SrCo2In9", "space_group": "P6/mmm", "property": "plasma frequency and Fermi velocity", "method": {"name": "r²SCAN", "program": "The DFT code and BoltzTraP2 26.3.1", "known_error": "In our tests on 28 metals, its plasma frequencies missed the measured ones by 13% in the median and were mostly too high, most of all in the magnets Fe and FeSn, at 1.7 and 2.6 times the measured."}, "notes": ["BoltzTraP2 interpolated the bands from 90 irreducible k-points. The sums over the Fermi surface are at 300 K, without spin–orbit coupling. The plasma frequency is Drude's, unscreened. All electrons are taken to have one mean free path λ, which isn't calculated. Correlations that make electrons heavier are left out.", "The remaining notes are on the crystal's structure and ground state.", "r²SCAN puts the magnetic metals Cr, Fe and Co too low in energy beside many of their compounds, so one that has been made can seem unstable, most of all where that element is among its competing phases."], "structure": {"cell": {"a": 8.693, "c": 4.241}, "sites": [["Sr", "1a", 0, 0, 0], ["Co", "2c", "1/3", "2/3", 0], ["In", "3f", 0.5, 0, 0], ["In", "6m", 0.2089, 0.4178, 0.5]], "relaxed_in": "r²SCAN", "starting_structure": "a calculated one, made by putting other elements into a structure from the Materials Project or the Crystallography Open Database and relaxing it with the learned potential PET-OMat"}, "values": {"plasma_frequency_eV": 3.03, "rms_fermi_velocity_1e5_m_per_s": 6.32, "resistivity_times_mean_free_path_1e-16_ohm_m2": 36.5, "lowest_plasma_frequency_eV": 2.84, "highest_plasma_frequency_eV": 3.38, "resistivity_times_mean_free_path_along_best_axis_1e-16_ohm_m2": 29.4, "resistivity_times_mean_free_path_along_worst_axis_1e-16_ohm_m2": 41.6}, "ground_state": {"method": "r²SCAN", "program": "dft", "energy_above_hull_meV_per_atom": 20, "magnetic_order": "none"}, "notes_on_the_results": {"notes": ["The plasma frequency is 2.84 eV in the ab plane and 3.38 along c, with a root mean square of 3.03. On their own k-mesh, these sums have 0.20 states per eV and atom at the Fermi level.", "The resistivity times λ is 41.6 × 10⁻¹⁶ Ω m² in the ab plane and 29.4 along c, with a harmonic mean of 36.5."]}, "run_times": {"this_property": ["r²SCAN single point with band energies (12 atoms, 225 k-points, bands at 36 k-points): 41 s on 4 vCPUs (Intel Xeon).", "r²SCAN single point with band energies, 2 runs (12 atoms, 225 k-points): 17 s (bands at 90 k-points) and 47 s (bands at 320 k-points) on 16 vCPUs (Intel Xeon).", "BoltzTraP2, band interpolation and Boltzmann transport, 2 runs (12 atoms, 7 bands): 5 s (36 irreducible k-points) and 7 s (90 irreducible k-points) on 4 vCPUs (AMD EPYC).", "Together these used 21 vCPU-minutes."]}}